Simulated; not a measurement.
{"material": "amorphous Ti₀.₈Zn₀.₂O₁.₈ on monolayer WS₂", "family": "amorphous insulators on monolayer channels", "design": {"channel": "WS2", "host": "Ti", "guest": "Zn", "share": 0.2, "nitrogen": 0}, "what": "one periodic stack of amorphous Ti₀.₈Zn₀.₂O₁.₈ and monolayer WS₂, with two interfaces", "formula": "Ti36W12Zn9H8O85S24", "method": "A stack is periodic, with one perfect trigonal prismatic sheet of 12 formula units between the two faces of a film of the insulator. The film was melted and quenched alone by the learned potential PET-MAD, with every mass set to 25 u, and four hydrogens on each face, which extra anions balance (two H₂O in an oxide). Restraints kept it within 21 Å, the anions apart, and each hydrogen on an anion near its face. That potential, with D3's dispersion, laid the sheet on the film and set the stack's height. Then r²SCAN+rVV10 relaxed its atoms for up to about eight steps at Γ, and r²SCAN at one other k-point lined up the sheet and the film's middle by the potentials at their atoms. The insulator's edges are medians over 6 cells of the glass alone, which PET-MAD quenched and r²SCAN relaxed. They are from PBE0 with 1/ε∞ of exact exchange, in one snapshot of PET-MAD's zero-point and 300 K vibrations. The sheet is cut from the 2H crystal, as r²SCAN+rVV10 relaxes that. Its edges are the free sheet's in HSE06, each moved as spin–orbit coupling moves r²SCAN's. The code is our DFT code, but for the crystal, the spin–orbit shifts and the glass's ε∞, which are VASP's.", "check_against_measurements": {"summary": "This method failed its check, against 20 barriers for holes by photoemission on MoS₂ and WS₂ of one or more layers. A change of insulator was 1.31 eV off (root mean square), where 0.5 was allowed and predicting no change gives 1.28. The values were 1.0 eV off, and the worst, one each of TiO₂ and ZnO, 2.5 eV. Three changes of channel on silica were 0.95 eV off, against 0.57. Six conduction edges by internal photoemission were from 0.4 eV too low to 1.4 eV too high. These figures are from before hydrogen was tethered to the anions in the melt. The channel's gap, which the barrier for electrons subtracts, is unchecked, as are the density, the permittivity and the bonds.", "properties": {}}, "caveats": ["The barriers rest on the dipoles of the film's faces, which the potential and the assumed amount of hydrogen set, and the standard errors leave that out. The potential feels no long-range field, and nothing keeps a film unpolarised. So a stack's barriers are for the film's middle, between faces whose own can differ by 2 eV. An insulator that is grown on a sheet may meet it quite differently, and its screening of the sheet's gap isn't included.", "A stack has a gap if r²SCAN gives it over 0.3 eV at its one k-point. The others are averaged in, and the mean is unsound if they are the majority.", "By our own rule, a cell is partly crystallised if its cations' strongest Bragg peak is over half a perfect crystal's. Glassy ones have 0.15 to 0.4 of it, and some lie between.", "The hybrid's gaps of these glasses can miss those of real films by about 2 eV either way. Silica's is 9.9 eV against a measured 8.9 (Afanas'ev and Stesmans, 2000).", "The quick quench leaves defects in some films, such as molecules of water, or silicon with under four anions."], "this_stack": {"electron_barrier_ev": 0.51, "hole_barrier_ev": 2.065, "r2scan_gap_at_one_k_point_ev": 1.938}, "mean_of_all_stacks": {"electron_barrier_ev": 0.301, "hole_barrier_ev": 2.275, "percent_with_a_gap": 100.0}, "partly_crystallised": false, "strongest_bragg_peak_of_the_cations": 0.244, "closest_pair_across_without_hydrogen": {"atoms": "S–Zn", "angstrom": 2.59}, "hydrogens_on_no_anion": 0, "oxygens_with_two_or_more_hydrogens": 2, "quench_ps": 14.7, "structure_from_learned_potential": {"lattice_angstrom": [[10.97, 0.0, 0.0], [-5.485, 9.5, 0.0], [0.0, 0.0, 23.375]], "sites_fractional": [["W", 0.1774, 0.6961, 0.057], ["S", 0.8464, 0.3648, 0.9921], ["S", 0.8463, 0.3647, 0.1254], ["W", 0.3459, 0.0341, 0.0569], ["S", 0.0115, 0.6971, 0.9904], ["S", 0.0137, 0.6976, 0.1245], ["W", 0.1791, 0.1975, 0.0577], ["S", 0.8458, 0.8637, 0.991], ["S", 0.8455, 0.8629, 0.1248], ["W", 0.3456, 0.5304, 0.0569], ["S", 0.0124, 0.1969, 0.9908], ["S", 0.0132, 0.1975, 0.125], ["W", 0.5135, 0.8646, 0.057], ["S", 0.1775, 0.5287, 0.9906], ["S", 0.1795, 0.5312, 0.1235], ["W", 0.5125, 0.3643, 0.0577], ["S", 0.1778, 0.0308, 0.9903], ["S", 0.1793, 0.0307, 0.1245], ["W", 0.6786, 0.697, 0.0576], ["S", 0.3459, 0.3638, 0.9904], ["S", 0.3459, 0.3655, 0.1246], ["W", 0.8471, 0.0308, 0.0582], ["S", 0.5125, 0.6973, 0.99], ["S", 0.5111, 0.6983, 0.1237], ["W", 0.6794, 0.1983, 0.0584], ["S", 0.3447, 0.8655, 0.9918], ["S", 0.3465, 0.867, 0.1221], ["W", 0.8456, 0.531, 0.0581], ["S", 0.514, 0.1987, 0.9905], ["S", 0.5119, 0.1977, 0.1247], ["W", 0.0125, 0.8639, 0.0576], ["S", 0.6793, 0.5308, 0.9909], ["S", 0.6786, 0.5313, 0.1248], ["W", 0.0121, 0.3627, 0.058], ["S", 0.682, 0.0329, 0.992], ["S", 0.6783, 0.0301, 0.1246], ["O", 0.0481, 0.827, 0.5816], ["O", 0.012, 0.1498, 0.7415], ["Zn", 0.556, 0.4122, 0.7733], ["O", 0.6668, 0.0342, 0.367], ["Ti", 0.3917, 0.7797, 0.603], ["O", 0.5331, 0.5796, 0.7807], ["O", 0.6967, 0.2196, 0.457], ["O", 0.9074, 0.4777, 0.6081], ["O", 0.6593, 0.8525, 0.848], ["O", 0.7448, 0.0003, 0.4826], ["O", 0.8879, 0.7204, 0.3974], ["O", 0.1031, 0.1027, 0.4553], ["O", 0.8013, 0.6591, 0.6333], ["Zn", 0.8662, 0.5762, 0.3445], ["Ti", 0.7917, 0.4994, 0.664], ["Ti", 0.338, 0.8277, 0.7208], ["O", 0.8941, 0.2655, 0.314], ["O", 0.2626, 0.4438, 0.7287], ["O", 0.4028, 0.9627, 0.7752], ["O", 0.4926, 0.9109, 0.6646], ["O", 0.3815, 0.414, 0.5941], ["O", 0.2122, 0.6517, 0.765], ["O", 0.9788, 0.5687, 0.7092], ["O", 0.7711, 0.1815, 0.5758], ["O", 0.9447, 0.4169, 0.5085], ["O", 0.1826, 0.4014, 0.8447], ["O", 0.6468, 0.2738, 0.3461], ["O", 0.2551, 0.102, 0.5922], ["Ti", 0.5553, 0.366, 0.3645], ["O", 0.1626, 0.4438, 0.2546], ["Ti", 0.2671, 0.1394, 0.3246], ["Zn", 0.319, 0.8818, 0.8845], ["O", 0.4247, 0.3314, 0.295], ["Zn", 0.4504, 0.2606, 0.5979], ["Ti", 0.8782, 0.2039, 0.7283], ["O", 0.0048, 0.375, 0.7653], ["O", 0.7452, 0.5133, 0.7416], ["Ti", 0.5942, 0.1334, 0.5245], ["O", 0.1298, 0.0933, 0.8137], ["Ti", 0.5363, 0.6013, 0.3222], ["O", 0.7788, 0.0272, 0.6727], ["O", 0.2059, 0.4178, 0.4646], ["Ti", 0.3289, 0.106, 0.7986], ["O", 0.4044, 0.8474, 0.4234], ["O", 0.3707, 0.2013, 0.3909], ["O", 0.5227, 0.1304, 0.605], ["O", 0.8829, 0.9862, 0.4002], ["Ti", 0.7207, 0.6698, 0.4438], ["Ti", 0.6912, 0.9078, 0.4057], ["Zn", 0.2734, 0.8809, 0.2601], ["O", 0.5218, 0.6137, 0.248], ["O", 0.8627, 0.8301, 0.4856], ["Ti", 0.2225, 0.3709, 0.5416], ["Ti", 0.432, 0.6148, 0.7228], ["O", 0.3487, 0.2937, 0.7835], ["Ti", 0.8679, 0.7431, 0.5563], ["O", 0.8852, 0.4461, 0.4046], ["O", 0.5297, 0.2367, 0.8021], ["O", 0.4751, 0.6854, 0.5731], ["O", 0.1592, 0.4766, 0.5731], ["O", 0.1962, 0.7538, 0.3286], ["Ti", 0.697, 0.7343, 0.8077], ["O", 0.5938, 0.7446, 0.4605], ["Ti", 0.9134, 0.6268, 0.7869], ["Ti", 0.1498, 0.5539, 0.8346], ["O", 0.9848, 0.9439, 0.6678], ["O", 0.0312, 0.8099, 0.7753], ["Ti", 0.638, 0.8292, 0.5325], ["Ti", 0.5849, 0.9466, 0.8081], ["O", 0.0335, 0.8053, 0.2555], ["Zn", 0.2512, 0.0893, 0.5062], ["Ti", 0.0861, 0.3442, 0.3172], ["O", 0.8108, 0.8476, 0.7493], ["O", 0.5299, 0.9931, 0.8775], ["O", 0.5956, 0.4161, 0.6429], ["Zn", 0.0532, 0.6306, 0.5578], ["O", 0.4109, 0.044, 0.499], ["O", 0.4877, 0.7862, 0.7576], ["Ti", 0.9532, 0.3355, 0.5848], ["O", 0.2151, 0.0422, 0.7202], ["O", 0.9474, 0.2489, 0.4238], ["Ti", 0.2815, 0.6962, 0.3747], ["Zn", 0.0953, 0.5973, 0.2561], ["O", 0.6287, 0.3222, 0.5338], ["O", 0.1013, 0.9703, 0.346], ["Ti", 0.1597, 0.9595, 0.6416], ["Ti", 0.0151, 0.9107, 0.4135], ["O", 0.3199, 0.064, 0.2703], ["Ti", 0.9427, 0.1162, 0.4695], ["O", 0.7376, 0.0937, 0.7812], ["O", 0.1543, 0.8983, 0.4583], ["Ti", 0.2885, 0.8519, 0.4767], ["O", 0.779, 0.8628, 0.5861], ["O", 0.2356, 0.8491, 0.6632], ["Zn", 0.3569, 0.6249, 0.2423], ["O", 0.8772, 0.6057, 0.5132], ["O", 0.1438, 0.4912, 0.3667], ["O", 0.2587, 0.6915, 0.8796], ["Ti", 0.2879, 0.3225, 0.4238], ["O", 0.0044, 0.3294, 0.6607], ["O", 0.4105, 0.6757, 0.3327], ["Ti", 0.7673, 0.4154, 0.4818], ["Ti", 0.0365, 0.9789, 0.7537], ["O", 0.5789, 0.6715, 0.6702], ["O", 0.6662, 0.5262, 0.3243], ["O", 0.6614, 0.4737, 0.4352], ["Ti", 0.6471, 0.0967, 0.6414], ["O", 0.7481, 0.2935, 0.866], ["O", 0.6769, 0.7466, 0.3681], ["O", 0.4398, 0.4671, 0.3885], ["O", 0.7946, 0.6614, 0.8377], ["O", 0.9768, 0.5481, 0.8393], ["O", 0.2564, 0.7644, 0.5505], ["O", 0.7372, 0.2433, 0.6892], ["O", 0.5497, 0.932, 0.5565], ["O", 0.9058, 0.5099, 0.2749], ["O", 0.2666, 0.7271, 0.2213], ["O", 0.1752, 0.25, 0.3462], ["O", 0.3047, 0.6524, 0.6676], ["O", 0.654, 0.6195, 0.5356], ["Ti", 0.1813, 0.2915, 0.7859], ["O", 0.0324, 0.2194, 0.5422], ["O", 0.3377, 0.2976, 0.4948], ["Ti", 0.0477, 0.4617, 0.4403], ["O", 0.296, 0.0324, 0.8663], ["Ti", 0.5622, 0.5556, 0.6053], ["O", 0.1606, 0.6523, 0.4477], ["Ti", 0.771, 0.2258, 0.3757], ["Ti", 0.7926, 0.8712, 0.6676], ["Ti", 0.1016, 0.4995, 0.7056], ["H", 0.8712, 0.4097, 0.2802], ["H", 0.9856, 0.8268, 0.2261], ["H", 0.044, 0.8652, 0.289], ["H", 0.4691, 0.3282, 0.2599], ["H", 0.729, 0.3067, 0.905], ["H", 0.5855, 0.9904, 0.9092], ["H", 0.6068, 0.2387, 0.8248], ["H", 0.8326, 0.3821, 0.8559]]}, "structure_after_r2scan": {"lattice_angstrom": [[10.97, 0.0, 0.0], [-5.485, 9.5, 0.0], [0.0, 0.0, 23.375]], "sites_fractional": [["W", 0.1418, 0.7181, 0.0574], ["S", 0.8096, 0.3855, 0.9917], ["S", 0.8093, 0.3864, 0.1258], ["W", 0.3096, 0.0547, 0.0569], ["S", 0.9755, 0.7187, 0.99], ["S", 0.9761, 0.7185, 0.1245], ["W", 0.1429, 0.2194, 0.0581], ["S", 0.8096, 0.8859, 0.9909], ["S", 0.81, 0.8841, 0.1255], ["W", 0.3088, 0.5521, 0.058], ["S", 0.9758, 0.2184, 0.9912], ["S", 0.9773, 0.219, 0.1262], ["W", 0.476, 0.8855, 0.0583], ["S", 0.1406, 0.5492, 0.9911], ["S", 0.1413, 0.5524, 0.1249], ["W", 0.4766, 0.3862, 0.0579], ["S", 0.142, 0.0535, 0.9901], ["S", 0.1431, 0.0524, 0.1249], ["W", 0.6428, 0.7186, 0.0579], ["S", 0.3096, 0.3861, 0.9907], ["S", 0.3101, 0.386, 0.1253], ["W", 0.8111, 0.0521, 0.0591], ["S", 0.4758, 0.7187, 0.9907], ["S", 0.4761, 0.7192, 0.1247], ["W", 0.6426, 0.2196, 0.0589], ["S", 0.3095, 0.8862, 0.9911], ["S", 0.3082, 0.8881, 0.1236], ["W", 0.8093, 0.5525, 0.0578], ["S", 0.4782, 0.2208, 0.9903], ["S", 0.4748, 0.219, 0.1254], ["W", 0.9766, 0.8858, 0.0575], ["S", 0.643, 0.5526, 0.9904], ["S", 0.6432, 0.5522, 0.125], ["W", 0.9756, 0.3844, 0.0587], ["S", 0.6458, 0.0538, 0.9932], ["S", 0.6425, 0.0518, 0.1259], ["O", 0.039, 0.8129, 0.5833], ["O", 0.0093, 0.1377, 0.7425], ["Zn", 0.5465, 0.3924, 0.7508], ["O", 0.6923, 0.035, 0.3673], ["Ti", 0.4054, 0.7755, 0.6005], ["O", 0.535, 0.5645, 0.7754], ["O", 0.7142, 0.2118, 0.4571], ["O", 0.931, 0.4721, 0.6098], ["O", 0.652, 0.839, 0.8468], ["O", 0.7633, 0.9926, 0.4843], ["O", 0.8978, 0.7126, 0.3948], ["O", 0.0918, 0.0561, 0.4723], ["O", 0.7825, 0.6057, 0.6232], ["Zn", 0.8946, 0.5731, 0.3448], ["Ti", 0.7956, 0.464, 0.6683], ["Ti", 0.3361, 0.814, 0.7194], ["O", 0.921, 0.2668, 0.3141], ["O", 0.2617, 0.435, 0.7266], ["O", 0.396, 0.9412, 0.7764], ["O", 0.4932, 0.9075, 0.662], ["O", 0.3902, 0.3998, 0.5968], ["O", 0.2122, 0.6391, 0.7636], ["O", 0.9799, 0.5523, 0.7099], ["O", 0.7756, 0.1728, 0.577], ["O", 0.9627, 0.4037, 0.5084], ["O", 0.188, 0.3973, 0.8447], ["O", 0.6728, 0.2727, 0.3439], ["O", 0.2543, 0.0885, 0.5979], ["Ti", 0.5848, 0.3644, 0.3639], ["O", 0.1918, 0.4542, 0.2547], ["Ti", 0.2823, 0.143, 0.3303], ["Zn", 0.318, 0.8793, 0.8803], ["O", 0.4449, 0.3582, 0.2993], ["Zn", 0.4359, 0.2405, 0.6198], ["Ti", 0.8854, 0.1988, 0.7291], ["O", 0.0103, 0.3648, 0.7655], ["O", 0.7555, 0.5104, 0.7413], ["Ti", 0.6061, 0.1358, 0.5243], ["O", 0.1273, 0.0852, 0.8141], ["Ti", 0.5567, 0.5944, 0.3166], ["O", 0.7794, 0.0241, 0.6715], ["O", 0.2335, 0.4262, 0.4673], ["Ti", 0.3262, 0.1003, 0.7952], ["O", 0.4231, 0.8531, 0.4209], ["O", 0.3998, 0.2136, 0.3922], ["O", 0.5277, 0.1283, 0.6045], ["O", 0.904, 0.9844, 0.4005], ["Ti", 0.712, 0.6494, 0.4326], ["Ti", 0.7133, 0.9066, 0.4062], ["Zn", 0.2974, 0.8938, 0.2633], ["O", 0.5516, 0.6249, 0.2439], ["O", 0.8451, 0.797, 0.4815], ["Ti", 0.2405, 0.3697, 0.545], ["Ti", 0.4349, 0.6043, 0.7202], ["O", 0.3458, 0.2852, 0.7811], ["Ti", 0.8589, 0.7157, 0.5532], ["O", 0.9093, 0.442, 0.405], ["O", 0.5269, 0.2177, 0.7817], ["O", 0.4819, 0.6727, 0.572], ["O", 0.1725, 0.468, 0.5792], ["O", 0.2214, 0.7546, 0.3286], ["Ti", 0.6909, 0.7204, 0.8069], ["O", 0.5958, 0.7396, 0.4564], ["Ti", 0.9119, 0.6186, 0.7897], ["Ti", 0.1509, 0.5469, 0.834], ["O", 0.9767, 0.9262, 0.6704], ["O", 0.0331, 0.8015, 0.7771], ["Ti", 0.6429, 0.8114, 0.5297], ["Ti", 0.5811, 0.9355, 0.8065], ["O", 0.0656, 0.8139, 0.2577], ["Zn", 0.2621, 0.0828, 0.5134], ["Ti", 0.1129, 0.3503, 0.3163], ["O", 0.8062, 0.8376, 0.75], ["O", 0.5274, 0.9855, 0.8747], ["O", 0.5789, 0.3952, 0.6609], ["Zn", 0.066, 0.6403, 0.5675], ["O", 0.4195, 0.044, 0.4995], ["O", 0.49, 0.775, 0.7549], ["Ti", 0.967, 0.3274, 0.5847], ["O", 0.2108, 0.0312, 0.7208], ["O", 0.9713, 0.2452, 0.4244], ["Ti", 0.3056, 0.6969, 0.3753], ["Zn", 0.1276, 0.6078, 0.2535], ["O", 0.6548, 0.324, 0.5348], ["O", 0.1248, 0.9775, 0.352], ["Ti", 0.1485, 0.9396, 0.6436], ["Ti", 0.024, 0.8973, 0.4179], ["O", 0.3413, 0.0789, 0.2741], ["Ti", 0.9563, 0.1091, 0.4727], ["O", 0.7308, 0.0832, 0.7771], ["O", 0.1638, 0.8757, 0.4566], ["Ti", 0.3071, 0.8499, 0.4773], ["O", 0.7778, 0.8398, 0.5872], ["O", 0.2235, 0.8302, 0.6657], ["Zn", 0.3878, 0.6425, 0.2425], ["O", 0.8997, 0.5956, 0.5135], ["O", 0.1617, 0.4908, 0.3669], ["O", 0.259, 0.6889, 0.8777], ["Ti", 0.3275, 0.346, 0.4256], ["O", 0.0061, 0.3117, 0.6623], ["O", 0.4241, 0.6586, 0.332], ["Ti", 0.7928, 0.4105, 0.4827], ["Ti", 0.0316, 0.9653, 0.7558], ["O", 0.5895, 0.6696, 0.6686], ["O", 0.6935, 0.5285, 0.3241], ["O", 0.6862, 0.4619, 0.4333], ["Ti", 0.6518, 0.0976, 0.6417], ["O", 0.7284, 0.2841, 0.8603], ["O", 0.6924, 0.7469, 0.3637], ["O", 0.4919, 0.4907, 0.3989], ["O", 0.7931, 0.6535, 0.8384], ["O", 0.9757, 0.5359, 0.8399], ["O", 0.2648, 0.7626, 0.5521], ["O", 0.7448, 0.2583, 0.6853], ["O", 0.5536, 0.9186, 0.5517], ["O", 0.9381, 0.516, 0.2739], ["O", 0.3014, 0.7469, 0.2216], ["O", 0.2052, 0.2649, 0.3539], ["O", 0.3112, 0.6458, 0.6665], ["O", 0.648, 0.5991, 0.5331], ["Ti", 0.1785, 0.2837, 0.7861], ["O", 0.049, 0.2184, 0.543], ["O", 0.343, 0.2863, 0.4947], ["Ti", 0.0731, 0.4591, 0.4421], ["O", 0.3075, 0.0394, 0.8648], ["Ti", 0.5771, 0.5462, 0.6066], ["O", 0.19, 0.6483, 0.4487], ["Ti", 0.7988, 0.2255, 0.3764], ["Ti", 0.7865, 0.8653, 0.6683], ["Ti", 0.1083, 0.4904, 0.702], ["H", 0.9033, 0.4153, 0.277], ["H", 0.0189, 0.8304, 0.2261], ["H", 0.0652, 0.869, 0.2911], ["H", 0.4809, 0.3545, 0.2619], ["H", 0.6888, 0.3081, 0.8921], ["H", 0.5885, 0.9994, 0.9071], ["H", 0.6002, 0.2262, 0.8086], ["H", 0.8183, 0.3697, 0.8537]]}, "definitions": "The barrier for holes is the channel's valence edge less the insulator's, and that for electrons is the insulator's conduction edge less the channel's. By our own rule, the glass's valence edge passes over one filled level for every 20 anions, which in oxides usually puts it 0.2 to 0.7 eV under the highest, and with nitrogen can put it further. Its conduction edge passes over up to as many empty levels that are spread over fewer than ten atoms.", "run_times": ["r²SCAN and HSE06 on the channel in our DFT code, 2 runs (3 to 12 atoms): 22 to 28 s each on 16 vCPUs (AMD EPYC, Intel Xeon).", "melt, quench and vibrations of the glass with PET-MAD, 6 runs (112 atoms): 2,624 to 3,456 s each on 4 vCPUs (AMD EPYC).", "r²SCAN relaxation of the glass in our DFT code, 6 runs (112 atoms): 181 to 658 s each on 16 vCPUs (AMD EPYC, Intel Xeon).", "levels of the glass in our DFT code, once with HSE06 and twice with dielectric-dependent PBE0, 6 runs (112 atoms): 344 to 886 s each on 16 vCPUs (AMD EPYC, Intel Xeon).", "melt and quench of the film with PET-MAD, 16 runs (138 atoms): 922 to 3,727 s each on 4 vCPUs (AMD EPYC, Intel Xeon).", "relaxation of the sheet on the film with PET-MAD and D3, 16 runs (174 atoms): 472 to 1,337 s each on 4 vCPUs (AMD EPYC).", "r²SCAN+rVV10 relaxation of the stack in our DFT code, 15 runs (174 atoms): 68 to 162 s each on 16 vCPUs (AMD EPYC, Intel Xeon).", "r²SCAN+rVV10 relaxation of the stack in our DFT code, with no result as it stopped with an error, 2 runs: 133 to 184 s each on 16 vCPUs (AMD EPYC)."]}